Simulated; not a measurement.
{"formula": "Pd6Au2Sb", "space_group": "C2/m", "property": "Mössbauer parameters", "of": {"nucleus": "197Au"}, "method": {"name": "r²SCAN", "program": "dft", "known_error": "Those of linear gold(I) were 11 to 38% too small, and those of square-planar gold(III) up to 1.9 mm/s off, most of all where the measured one is near zero."}, "notes": ["Spin–orbit coupling is left out, which can move the gradients at and beside Au and Sb. In our tests it moved some heavy elements' by next to nothing, and Bi's in Bi₂Se₃ by over half."], "structure": {"cell": {"a": 8.73, "b": 4.126, "c": 8.353, "beta": 105}, "sites": [["Pd", "4i", 0.0091, 0, 0.3326], ["Pd", "4i", 0.3393, 0, 0.4446], ["Pd", "4i", 0.3431, 0, 0.1066], ["Au", "4i", 0.3163, 0, 0.7616], ["Sb", "2a", 0, 0, 0]], "relaxed_in": "r²SCAN", "starting_structure": "a calculated one from the Alexandria database"}, "values": {"sites": {"Au": {"isomer_shift_mm_per_s": null, "quadrupole_splitting_mm_per_s": -0.6, "Vzz_1e21_V_per_m2": -5.62, "asymmetry": 0.23, "Vzz_axis": "at 44° to its shortest bond (to Pd)"}}}, "ground_state": {"method": "r²SCAN", "program": "dft", "energy_above_hull_meV_per_atom": 65, "magnetic_order": "none"}, "notes_on_the_results": {"notes": ["The parameters are for atoms at rest. Velocities are for the γ ray of 77.3 keV. The splitting has the sign of eQVzz, for the ground level's tabulated quadrupole moment Q of +547 mb (Stone, IAEA, INDC(NDS)-0833, 2021).", "At Au the isomer shift comes out as +0.96 mm/s.", "By Löwdin's projections in the DFT code, Au's d orbitals hold 9.72 electrons, and dxy + dx²−y² − (dxz + dyz)/2 − dz² is −0.01, with z along the axis of Vzz. These counts move charge from anions to cations, so they compare only between sites with like neighbours, and to about 0.03 electron. A positive imbalance makes Vzz more positive, but uneven p orbitals, which aren't counted, often outweigh it.", "The isomer shift is against a source in Pt, from the density at the nucleus by a straight line that is fitted to the measured shifts of 12 sites. It misses those by nearly a fifth of their range, so the shift isn't given as a value."]}, "run_times": {"this_property": ["r²SCAN single point with electric field gradients (9 atoms, 2,800 k-points): 57 s on 16 vCPUs (Intel Xeon).", "r²SCAN single point with electric field gradients on a coarser k-mesh as a check (9 atoms, 1,296 k-points): 3.0 min on 4 vCPUs (Intel Xeon).", "r²SCAN single point (9 atoms, 576 k-points): 15 s on 16 vCPUs (AMD EPYC).", "Together these used 31 vCPU-minutes."]}}